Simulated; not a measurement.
{"formula": "Y2Au4GaAl3", "space_group": "P-4m2", "property": "Bader charges", "method": {"name": "r²SCAN, with Bader's analysis of the density", "program": "our DFT code", "known_error": "In our tests on over 100 crystals, our DFT code's and VASP's mean charges of an element differed by 0.01 e in the median, and by about 0.3 e at most, in perchlorates, where our DFT code's match a calculation with all the electrons."}, "notes": ["Sites are numbered by element in the order of the structure's list, and are given only where an element's atoms differ by 0.05 e or more.", "A Bader charge is not an oxidation state: in a salt it's usually smaller, and in an alloy it also counts how the atoms share the space.", "Our own script averages the atoms' charges, and gives any maximum of the density on a bond between two like atoms of a non-metal or metalloid to those atoms.", "Electrons between the atoms, as in an electride, count as an atom's unless the density has a maximum there.", "The values leave out spin–orbit coupling."], "structure": {"cell": {"a": 4.31, "c": 10.487}, "sites": [["Y", "2g", 0, 0.5, 0.2501], ["Au", "1a", 0, 0, 0], ["Au", "1b", 0.5, 0.5, 0], ["Au", "2g", 0, 0.5, 0.6352], ["Ga", "1c", 0.5, 0.5, 0.5], ["Al", "1d", 0, 0, 0.5], ["Al", "2g", 0, 0.5, 0.8689]], "relaxed_in": "r²SCAN", "starting_structure": "a calculated one from the Alexandria database"}, "values": {"mean_charges_e": {"Y": 1.78, "Au": -2.23, "Ga": 0.28, "Al": 1.7}, "charges_of_unlike_sites_e": {"Au1": -1.91, "Au2": -1.93, "Au3": -2.54, "Al1": 1.66, "Al2": 1.72}, "mean_basin_volumes_Å3": {"Y": 16.5, "Au": 30.3, "Ga": 15.8, "Al": 8.3}}, "ground_state": {"method": "r²SCAN", "program": "our DFT code", "energy_above_hull_meV_per_atom": 9, "magnetic_order": "none"}, "run_times": {"this_property": ["Our DFT code, r²SCAN single point with Bader charges (10 atoms, 432 k-points): 36 s on 4 vCPUs (AMD EPYC)."]}}